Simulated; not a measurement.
{"formula": "Hf2PdAl3", "space_group": "P6_3/mmc", "property": "magnetic moments under pressure", "method": {"name": "r²SCAN, from cells of slightly less and more volume with the shape and atoms relaxed, at 0 K", "program": "dft", "known_error": "In our tests of r²SCAN on three strongly magnetic metals, the net moment's fall with pressure was within 12% of the measured one in two of them, but three times too small in YFe₂, and in 29 crystals whose d ln m/d ln V was 1 or more, another meta-GGA found no magnetic order in half, and typically differed by a factor of two in the rest."}, "notes": ["The values leave out spin–orbit coupling."], "caution": "The crystal's structure or ground state is in some doubt; see the notes after the results.", "structure": {"cell": {"a": 5.304, "c": 8.315}, "sites": [["Hf", "4f", "1/3", "2/3", 0.0672], ["Pd", "2a", 0, 0, 0], ["Al", "6h", 0.8304, 0.6608, 0.25]], "relaxed_in": "r²SCAN", "starting_structure": "a calculated one from the Materials Project"}, "values": {"log_moment_slope_with_log_volume": 1.76, "hydrostatic_bulk_modulus_GPa": 140}, "ground_state": {"method": "r²SCAN", "program": "dft", "energy_above_hull_meV_per_atom": 0, "magnetic_order": "ferromagnetic", "kind_of_order_is_decided_in_this_method": false}, "notes_on_the_results": {"notes": ["With 2% less and more volume (steps of 0.02 in ln V), and the shape and atoms relaxed, in the same magnetic order, the pressure changes by +2.91 and −2.68 GPa, which is a bulk modulus of 140 GPa. Each 1% of volume changes a by 0.35% and c by 0.30%.", "The integral of the spin density's size, which is 0.23 μB per atom, changes by −3.47% when squeezed and by +3.59% when stretched, so d ln m/d ln V is 1.76. The net moment changes by −0.041 and +0.043 μB per formula unit.", "The remaining notes are on the crystal's structure and ground state.", "The magnetic order is undecided, since the lowest states are too close to rank with confidence. DFT often gives a metal weak moments that the real one lacks, so this one's may not be real."]}, "run_times": {"this_property": ["r²SCAN relaxation in a fixed cell, 5 runs (12 atoms, 600 k-points, spin-polarised): from 18 s (1 step) to 36 s (4 steps) on 16 vCPUs (AMD EPYC), summing to 2.2 min."]}}